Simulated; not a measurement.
{"material": "amorphous Ho₀.₉Ga₀.₁O₁.₅ on 3C-SiC", "family": "amorphous insulators on silicon, germanium and other cubic channels", "design": {"channel": "3C-SiC", "host": "Ho", "guest": "Ga", "share": 0.1, "nitrogen": 0}, "what": "one cell of amorphous Ho₀.₉Ga₀.₁O₁.₅", "formula": "Ga4Ho36O60", "method": "Quenched from the melt with the learned potential PET-MAD, which also gave the vibrations, and relaxed with its cell in r²SCAN (our DFT code). The gap with vibrations is from one snapshot, so its difference from the gap at rest is noisy. A gap is at Γ. It passes over one filled level for every 20 anions, and up to as many empty ones that are spread over fewer than ten atoms. The optical permittivity is from r²SCAN in VASP.", "check_against_measurements": {"summary": "This method failed its check, against internal photoemission from one group on 12 channels and photoemission from seven groups on silicon. Between channels, a change in the insulator's conduction edge over the channel's valence edge was 0.68 eV off (root mean square), where 0.5 was allowed and predicting no change gives 0.70. A change of insulator was 0.69 eV off for electrons, against 0.64, and 0.87 for holes, against 0.92. Without silica, both were about twice as far off as predicting no change. Against internal photoemission, the conduction edges of insulators other than silica lay 0.5 eV too low on silicon, on average, and 0.5 eV too high on germanium. Barriers for holes were 0.7 eV too high on average, and Al₂O₃'s and HfO₂'s on silicon 0.9 to 2.3 eV too high. Nine of the alloy channels weren't compared, SiGe among them. The channel's gap, which the barrier for electrons subtracts, is unchecked, as are the density, the permittivity and the bonds.", "properties": {}}, "known_limit": "Where our DFT code holds a lanthanide's 4f shell in the core, it uses pslibrary's PAW files with an added f projector. That projector was set by agreement with VASP, so a repeat in VASP isn't wholly independent.", "caveats": ["The learned potential treated Ho as Y. DFT has Ho with its 4f shell in the core, so the edges leave out any 4f levels.", "By our own rule, a cell is partly crystallised if its cations' strongest Bragg peak is over half a perfect crystal's. Glassy ones have 0.15 to 0.4 of it, and some lie between.", "The hybrid's gaps of these glasses can miss those of real films by about 2 eV either way. Silica's is 9.9 eV against a measured 8.9 (Afanas'ev and Stesmans, 2000)."], "quench_ps": 14.1, "partly_crystallised": false, "density_g_cm3": 8.18, "optical_permittivity_zz": 3.782, "gap_ev": {"r2scan": 3.836, "hse06": 4.831, "dielectric_dependent_pbe0": 5.694, "dielectric_dependent_pbe0_with_vibrations": 5.498}, "cations": {"Ga": {"anions_around": 4.25, "median_bond_angstrom": 1.861}, "Ho": {"anions_around": 6.028, "median_bond_angstrom": 2.265}}, "largest_force_left_ev_angstrom": 0.052, "structure_from_learned_potential": {"lattice_angstrom": [[11.389, 0.0, 0.0], [0.0, 11.389, 0.0], [0.0, 0.0, 11.389]], "sites_fractional": [["O", 0.6417, 0.4284, 0.94], ["Ho", 0.0484, 0.3699, 0.0941], ["Ho", 0.772, 0.5221, 0.0569], ["Ho", 0.1458, 0.5319, 0.4445], ["O", 0.4899, 0.2931, 0.5865], ["O", 0.499, 0.1239, 0.1321], ["O", 0.4216, 0.4262, 0.1701], ["Ho", 0.5586, 0.173, 0.7274], ["Ho", 0.0663, 0.6433, 0.9437], ["Ho", 0.6113, 0.7058, 0.5144], ["O", 0.752, 0.3104, 0.4227], ["O", 0.7979, 0.1046, 0.5677], ["Ho", 0.059, 0.0622, 0.0426], ["Ho", 0.3014, 0.7816, 0.3926], ["O", 0.4183, 0.6539, 0.0068], ["O", 0.986, 0.6366, 0.3935], ["O", 0.3449, 0.0932, 0.5438], ["O", 0.2752, 0.1741, 0.2921], ["Ho", 0.297, 0.6686, 0.6897], ["O", 0.7416, 0.6427, 0.9019], ["Ho", 0.3165, 0.8285, 0.9497], ["Ga", 0.5364, 0.8897, 0.779], ["O", 0.8276, 0.4816, 0.5868], ["O", 0.9154, 0.6959, 0.1011], ["O", 0.9941, 0.9332, 0.6586], ["Ho", 0.787, 0.2878, 0.8693], ["O", 0.5192, 0.5314, 0.4631], ["Ho", 0.8977, 0.2833, 0.5788], ["O", 0.9656, 0.9457, 0.9226], ["Ho", 0.8191, 0.6269, 0.7201], ["O", 0.244, 0.0063, 0.0122], ["O", 0.9457, 0.2677, 0.7571], ["Ho", 0.4044, 0.2345, 0.4184], ["O", 0.2674, 0.3651, 0.4666], ["O", 0.9237, 0.4375, 0.9434], ["O", 0.0953, 0.9537, 0.197], ["O", 0.4248, 0.6788, 0.2544], ["Ho", 0.9847, 0.0294, 0.3361], ["O", 0.9189, 0.8529, 0.3429], ["O", 0.6801, 0.879, 0.8556], ["O", 0.6463, 0.6617, 0.1401], ["Ho", 0.3244, 0.3752, 0.6554], ["Ho", 0.326, 0.0324, 0.1823], ["O", 0.7804, 0.0856, 0.3037], ["Ho", 0.2917, 0.1311, 0.8689], ["O", 0.7169, 0.6195, 0.3696], ["Ga", 0.5011, 0.736, 0.1223], ["O", 0.1347, 0.9184, 0.4459], ["O", 0.1528, 0.4309, 0.2387], ["Ga", 0.7174, 0.1493, 0.4403], ["O", 0.9485, 0.7404, 0.8187], ["O", 0.4031, 0.9369, 0.3244], ["Ho", 0.4752, 0.9635, 0.5028], ["O", 0.5635, 0.1158, 0.4077], ["O", 0.1813, 0.7517, 0.8254], ["O", 0.6606, 0.398, 0.1842], ["O", 0.6984, 0.3052, 0.7062], ["O", 0.1712, 0.4943, 0.6882], ["O", 0.8917, 0.4285, 0.1971], ["Ho", 0.5969, 0.994, 0.2497], ["O", 0.6347, 0.6031, 0.68], ["O", 0.7146, 0.1061, 0.8263], ["O", 0.8013, 0.7778, 0.6001], ["O", 0.2001, 0.6555, 0.2978], ["O", 0.6315, 0.857, 0.3799], ["Ho", 0.5457, 0.5886, 0.8573], ["Ho", 0.8188, 0.8088, 0.9676], ["Ho", 0.7632, 0.7724, 0.2654], ["Ho", 0.5515, 0.5286, 0.2778], ["O", 0.1626, 0.4863, 0.9852], ["Ho", 0.6225, 0.0349, 0.9819], ["Ho", 0.2821, 0.5576, 0.1428], ["O", 0.0112, 0.3926, 0.4566], ["Ho", 0.7959, 0.9637, 0.6969], ["O", 0.1822, 0.6984, 0.5379], ["Ho", 0.7943, 0.2599, 0.2111], ["O", 0.1273, 0.2286, 0.9677], ["O", 0.9963, 0.1923, 0.1973], ["Ho", 0.6315, 0.4304, 0.5818], ["Ho", 0.9999, 0.7919, 0.5154], ["O", 0.2135, 0.2367, 0.727], ["Ho", 0.0573, 0.7602, 0.2224], ["O", 0.5958, 0.9687, 0.649], ["O", 0.4399, 0.7662, 0.7997], ["O", 0.0367, 0.1544, 0.4788], ["O", 0.4523, 0.2487, 0.8734], ["O", 0.1952, 0.9834, 0.7761], ["O", 0.7219, 0.9127, 0.116], ["Ho", 0.0939, 0.3623, 0.8193], ["O", 0.7209, 0.2026, 0.0436], ["O", 0.4696, 0.8898, 0.0865], ["O", 0.4128, 0.5215, 0.7381], ["Ho", 0.5305, 0.3144, 0.0564], ["Ho", 0.8632, 0.4949, 0.3867], ["Ga", 0.0629, 0.8803, 0.8001], ["O", 0.4631, 0.0147, 0.8531], ["Ho", 0.127, 0.2767, 0.351], ["O", 0.1796, 0.7308, 0.0677], ["O", 0.4246, 0.7785, 0.5426], ["Ho", 0.1587, 0.0545, 0.5959]]}, "structure_after_r2scan": {"lattice_angstrom": [[11.103, 0.19, 0.186], [0.19, 11.487, -0.273], [0.186, -0.273, 11.435]], "sites_fractional": [["O", 0.6382, 0.4302, 0.9439], ["Ho", 0.0518, 0.3704, 0.1094], ["Ho", 0.776, 0.5179, 0.0601], ["Ho", 0.1383, 0.5341, 0.427], ["O", 0.4721, 0.2995, 0.5998], ["O", 0.5008, 0.1219, 0.1326], ["O", 0.4192, 0.4388, 0.1642], ["Ho", 0.5561, 0.1738, 0.7201], ["Ho", 0.11, 0.6277, 0.8868], ["Ho", 0.6276, 0.7164, 0.5079], ["O", 0.76, 0.3009, 0.4088], ["O", 0.7943, 0.1015, 0.5578], ["Ho", 0.0615, 0.0636, 0.0479], ["Ho", 0.2906, 0.7878, 0.3878], ["O", 0.4193, 0.656, 0.0022], ["O", 0.9672, 0.621, 0.4569], ["O", 0.3418, 0.0934, 0.5472], ["O", 0.2787, 0.1775, 0.3002], ["Ho", 0.3411, 0.6842, 0.6642], ["O", 0.7525, 0.6314, 0.8951], ["Ho", 0.3271, 0.834, 0.9442], ["Ga", 0.549, 0.8871, 0.7742], ["O", 0.7991, 0.4767, 0.5905], ["O", 0.8987, 0.6969, 0.1059], ["O", 0.9955, 0.9309, 0.6643], ["Ho", 0.7743, 0.2832, 0.8688], ["O", 0.5306, 0.5414, 0.4658], ["Ho", 0.8806, 0.286, 0.5806], ["O", 0.9812, 0.9291, 0.939], ["Ho", 0.8224, 0.6336, 0.705], ["O", 0.2478, 0.009, 0.0136], ["O", 0.9377, 0.2543, 0.7519], ["Ho", 0.3971, 0.2313, 0.4355], ["O", 0.2556, 0.3711, 0.482], ["O", 0.9121, 0.3942, 0.9643], ["O", 0.1066, 0.963, 0.1996], ["O", 0.4091, 0.6784, 0.2538], ["Ho", 0.9852, 0.0263, 0.3426], ["O", 0.9297, 0.845, 0.3355], ["O", 0.6967, 0.8795, 0.8462], ["O", 0.639, 0.6576, 0.1405], ["Ho", 0.2993, 0.3857, 0.6661], ["Ho", 0.3266, 0.0334, 0.185], ["O", 0.786, 0.0792, 0.2901], ["Ho", 0.2956, 0.1283, 0.8745], ["O", 0.7204, 0.6281, 0.3567], ["Ga", 0.4924, 0.7353, 0.1259], ["O", 0.1379, 0.921, 0.4535], ["O", 0.1577, 0.4338, 0.2524], ["Ga", 0.7202, 0.1471, 0.4297], ["O", 0.9631, 0.7303, 0.8102], ["O", 0.3981, 0.9361, 0.323], ["Ho", 0.48, 0.9645, 0.4927], ["O", 0.5622, 0.1177, 0.4057], ["O", 0.2084, 0.7613, 0.7982], ["O", 0.6606, 0.399, 0.1837], ["O", 0.6909, 0.3035, 0.6998], ["O", 0.1449, 0.4907, 0.7495], ["O", 0.89, 0.4318, 0.2088], ["Ho", 0.5998, 0.9941, 0.2414], ["O", 0.6307, 0.6311, 0.6824], ["O", 0.7108, 0.1056, 0.8177], ["O", 0.8026, 0.786, 0.5947], ["O", 0.1679, 0.6745, 0.2866], ["O", 0.6336, 0.8641, 0.3742], ["Ho", 0.5552, 0.5933, 0.8653], ["Ho", 0.8283, 0.7991, 0.9592], ["Ho", 0.7686, 0.7703, 0.2522], ["Ho", 0.5484, 0.5347, 0.2768], ["O", 0.1536, 0.4846, 0.0022], ["Ho", 0.623, 0.0382, 0.9754], ["Ho", 0.2739, 0.5627, 0.1387], ["O", 0.0039, 0.392, 0.4659], ["Ho", 0.7959, 0.9692, 0.6887], ["O", 0.2036, 0.6852, 0.5297], ["Ho", 0.797, 0.2602, 0.2078], ["O", 0.1319, 0.223, 0.9788], ["O", 0.0008, 0.1959, 0.2064], ["Ho", 0.5969, 0.4485, 0.6106], ["Ho", 0.0006, 0.7939, 0.51], ["O", 0.2181, 0.2368, 0.7379], ["Ho", 0.0595, 0.7782, 0.1802], ["O", 0.5937, 0.9671, 0.6448], ["O", 0.4563, 0.765, 0.7997], ["O", 0.0344, 0.1542, 0.4822], ["O", 0.4668, 0.2346, 0.8846], ["O", 0.1914, 0.9945, 0.779], ["O", 0.7215, 0.9086, 0.1052], ["Ho", 0.0753, 0.3397, 0.8404], ["O", 0.7199, 0.1995, 0.0403], ["O", 0.464, 0.8865, 0.0907], ["O", 0.4261, 0.52, 0.7274], ["Ho", 0.5312, 0.3138, 0.0602], ["Ho", 0.8486, 0.4883, 0.3993], ["Ga", 0.072, 0.8795, 0.7987], ["O", 0.461, 0.0014, 0.8613], ["Ho", 0.1193, 0.2746, 0.359], ["O", 0.1864, 0.7309, 0.0382], ["O", 0.4315, 0.7875, 0.5323], ["Ho", 0.1535, 0.0594, 0.6028]]}, "run_times": ["r²SCAN and HSE06 on the channel's crystal in our DFT code (8 atoms): 9 s on 16 vCPUs (AMD EPYC).", "melt, quench and vibrations of the glass with PET-MAD, 6 runs (100 atoms): 1,534 to 1,810 s each on 4 vCPUs (AMD EPYC).", "r²SCAN relaxation of the glass in our DFT code, 6 runs (100 atoms): 187 to 495 s each on 16 vCPUs (AMD EPYC, Intel Xeon).", "levels of the glass in our DFT code, once with HSE06 and twice with dielectric-dependent PBE0, 6 runs (100 atoms): 275 to 605 s each on 16 vCPUs (AMD EPYC, Intel Xeon).", "melt and quench of the insulator on the channel with PET-MAD, 10 runs (225 atoms): 624 to 1,471 s each on 16 vCPUs (AMD EPYC, Intel Xeon).", "r²SCAN relaxation of the stack in our DFT code, 10 runs (225 atoms): 90 to 294 s each on 16 vCPUs (AMD EPYC, Intel Xeon)."]}